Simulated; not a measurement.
{"formula": "C8H18Cl2N6O4Pt", "space_group": "P-1", "property": "orbital make-up of the electronic states", "method": {"name": "r²SCAN+rVV10, with Löwdin's projections of the states", "program": "our DFT code", "known_error": "In our tests on 61 crystals, our DFT code and VASP agreed within 0.05 eV on a centre and 1 point on a share nine times in ten, but another choice of orbitals often changes a share by 10 to 60% of itself, and typically moves a centre by 0.1 eV, or by 0.3 for an early metal's d and 0.7 for a metal's p."}, "notes": ["Our DFT code projects the states on free atoms' orbitals, made orthogonal by Löwdin's method, and our own script averages over energy, so counts and shares are approximate.", "A shell's centre is the mean energy of the middle 80% of its filled states, over all its element's atoms, and its marks are the means around their 10% and 90% points. Its count includes its share of the bonds, so a formally empty shell has one too.", "Energies are from the valence-band top, and states are counted down to −12 eV. A shell may have gaps between its marks, so its centre is a mean and needn't be a level. Weight in a distant band can pull a mark far out, and the centre too.", "The shares of the highest filled and the lowest empty state are means over any states that are degenerate with them. Those within 0.3 eV can differ, since a flatter band nearby can outweigh that state.", "The rest of the states lies in shells that aren't named, such as most elements' outer s, or in no orbital, as between the atoms. Most metals' empty p shells aren't projected on, so their neighbours' counts and shares take in part of that weight.", "These states are calculated without spin–orbit coupling, which would split Pt 5d.", "The remaining notes are on the crystal's structure and ground state.", "In a crystal of molecules, the gap in r²SCAN+rVV10 was typically 35 to 45% narrower than by G₀W₀ in our tests.", "With spin–orbit coupling a gap in r²SCAN+rVV10 is usually too narrow, so it needn't be nearer the real one than the gap without."], "caution": "Some of these results are doubtful; see the notes after them.", "structure": {"cell": {"a": 6.866, "b": 6.919, "c": 8.932, "alpha": 74.18, "beta": 73.01, "gamma": 63.19}, "sites": [["Pt", "1a", 0, 0, 0], ["C", "2i", 0.1263, 0.3016, 0.7105], ["C", "2i", 0.2635, 0.9394, 0.4299], ["C", "2i", 0.3277, 0.3156, 0.589], ["C", "2i", 0.4239, 0.0135, 0.7773], ["O", "2i", 0.0665, 0.5654, 0.2919], ["O", "2i", 0.4433, 0.6338, 0.1659], ["N", "2i", 0.1972, 0.1172, 0.82], ["N", "2i", 0.4545, 0.1624, 0.1364], ["N", "2i", 0.5038, 0.1099, 0.6367], ["H", "2i", 0.1659, 0.1162, 0.4069], ["H", "2i", 0.2012, 0.8568, 0.3787], ["H", "2i", 0.244, 0.8853, 0.5582], ["H", "2i", 0.3066, 0.3363, 0.4683], ["H", "2i", 0.3541, 0.4553, 0.6008], ["H", "2i", 0.2859, 0.2191, 0.1639], ["H", "2i", 0.3076, 0.6063, 0.1957], ["H", "2i", 0.4312, 0.5072, 0.8432], ["H", "2i", 0.4768, 0.7772, 0.9756], ["Cl", "2i", 0.075, 0.7309, 0.8612]], "relaxed_in": "r²SCAN+rVV10", "starting_structure": "a measured one from the Crystallography Open Database"}, "values": {"filled_shells": {"Pt 5d": {"electrons_per_atom": 8.5, "centre_eV": -1.61, "lower_mark_eV": -5.3, "upper_mark_eV": -0.2}, "C 2p": {"electrons_per_atom": 2.4, "centre_eV": -6.39, "lower_mark_eV": -9.8, "upper_mark_eV": -3.8}, "O 2p": {"electrons_per_atom": 4.8, "centre_eV": -4.15, "lower_mark_eV": -8.2, "upper_mark_eV": -1.6}, "N 2p": {"electrons_per_atom": 3.6, "centre_eV": -5.68, "lower_mark_eV": -10.2, "upper_mark_eV": -1.2}, "H 1s": {"electrons_per_atom": 0.5, "centre_eV": -6.63, "lower_mark_eV": -9.6, "upper_mark_eV": -3.5}, "Cl 3p": {"electrons_per_atom": 5.5, "centre_eV": -2.59, "lower_mark_eV": -4.8, "upper_mark_eV": -0.7}}, "shares_within_0.3_eV_of_the_valence_band_top_percent": {"Pt 5d": 54, "Cl 3p": 27, "N 2p": 10, "O 2p": 4, "C 2p": 2, "H 1s": 1, "the rest": 1}, "shares_within_0.3_eV_of_the_conduction_band_bottom_percent": {"Pt 5d": 45, "Cl 3p": 27, "N 2p": 9, "C 2p": 2, "H 1s": 1, "the rest": 15}, "shares_of_the_highest_filled_state_percent": {"Pt 5d": 50, "Cl 3p": 32, "N 2p": 11, "O 2p": 4, "C 2p": 2, "H 1s": 1, "the rest": 1}, "shares_of_the_lowest_empty_state_percent": {"Pt 5d": 44, "Cl 3p": 27, "N 2p": 8, "C 2p": 3, "H 1s": 2, "the rest": 16}}, "ground_state": {"method": "r²SCAN+rVV10", "program": "our DFT code", "energy_above_hull_meV_per_atom": 141, "magnetic_order": "none"}, "notes_on_the_results": {"notes": ["What a shell has below the lowest energy that is counted, as in the 2s bands of N, O and F, is left out, so its count can be short. That limit may run through a band here, so the marks and centres of N 2p may depend on it.", "The remaining notes are on the crystal's structure and ground state.", "Its volume ends 8% smaller than in the measured structure from which it began. The calculation leaves out thermal and zero-point expansion."]}, "run_times": {"this_property": ["Our DFT code, r²SCAN+rVV10 single point with density of states (39 atoms, 48 k-points, 567-point k-mesh for the density of states): 88 s on 16 vCPUs (AMD EPYC)."]}}